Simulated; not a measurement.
{"fragment": "CH2OH", "formula": "CH3O", "covered_by": "dmpd*, 2 in the cell, or 1.2 a nm²", "abbreviations": {"dmpd": "2,4-dimethylpentadienyl, C7H11"}, "face": "Ru(10-15)", "about": "Part of a network of reactions for the thermal atomic layer deposition of Ru on itself. The slab was cut from the crystal at rev-vdW-DF2's lattice (a = 2.711, c = 4.276 Å), and is 7.2 Å thick, with its lowest 50% of atoms held. It has narrow (0001) terraces, between steps of both close-packed sorts. In rev-vdW-DF2's tests of this slab with Cl, CO and an adatom, a finer k-mesh than the energies' moved an energy of adsorption by up to 0.01 eV (0.6%), a wider cell (where the site was the same) by 0.01 eV (0.6%), and more held layers by 0.13 eV (7.0%), where the percentages are of those energies' mean size.", "method": "Plane-wave PAW DFT in our DFT code. rev-vdW-DF2 made the structures and vibrations, from starts that learned potentials proposed, and r²SCAN+rVV10, optB88-vdW and RPBE are single points on those structures. optB88-vdW is close kin to rev-vdW-DF2, so their agreement shows little. RPBE has no dispersion, so it binds large fragments too weakly, to the slab and to each other. A star marks what is adsorbed. Energies are electronic, with no zero-point energy unless they say so. PET-MAD ran with D3 dispersion. The slab is Ru100, with its lowest 50 atoms held, in a cell of 1.69 nm² by 25 Å, with a dipole correction. Its k-mesh is 2×2 shifted for structures and 2×2 shifted for energies, which are extrapolated from a Gaussian smearing of 0.2 eV. Each energy had a search for lower electronic states. rev-vdW-DF2's also tested for a magnet, and the other methods have spin only where it found one. In a bond or a structure the slab's atoms are marked (s) and the layer's (l), and z is from the slab's highest atom under the layer alone. Atoms count as bonded within 1.22 times the sum of their covalent radii plus 0.1 Å, and hollows of different stacking aren't told apart. Wavenumbers are with the slab held still, so by the reduced mass the stretch of a bond to one of its atoms is too low, by up to about half where that atom is much the lighter. The layer is held still too, so the stretch of a heavy atom's bond to one of its light atoms can be several times too low. The layer's copies are spectators, and whatever the equation names is added to them. Every structure has that same count, which stay whole on the slab but are arranged anew, and its energy is taken against the layer alone, as its own search arranged it, which needn't be the lowest way. What is added can squeeze the spectators into the rest of a small cell, which can cost more than on a wide face at this coverage. Only a metal atom that is added, bare or in a complex, may bond to spectators, and not if one of its ligands is their like. Any other bond to one counts as another species, and so as another step. Whether such a layer would form, or last at a process's temperature, isn't tested here.", "the_layer_alone_in_rev-vdW-DF2": {"copies_by_their_bonds": {"C to 1 Ru (×3); C to 2 Ru (×2)": 1, "C to 1 Ru (×2); C to 2 Ru (×3)": 1}}, "known_errors": ["Against 9 binding energies of H, O and small molecules on Ru, Rh and Ir, derived from measurements, the mean absolute error was 0.33 eV (29% of the mean size) in rev-vdW-DF2, 0.49 (43%) in r²SCAN+rVV10, 0.33 (29%) in optB88-vdW and 0.29 (25%) in RPBE. In rev-vdW-DF2, all of them were too strong. RPBE's error is mostly that of NH₃ and two alkanes, which it binds too weakly or not at all. In rev-vdW-DF2, 7 differences between them of over 0.2 eV (0.61 on average) were 25% off, and 100% had the right sign. So rev-vdW-DF2 missed our pass mark (0.2 eV and 25%, with differences under 50% off and 85% right in sign). Trends between faces are barely tested. No measured case had a halogen, a precursor or a large ligand, or was on Mo or a compound.", "That check is of clean faces. Among spectators only two values were checked, water's binding among O on Ru and CO's barrier to burning among O on Rh (with 0.44 of a layer, against the measured 0.5), and the mean absolute error was 0.18 eV (20% of the mean size) in rev-vdW-DF2, 0.33 (37%) in r²SCAN+rVV10, 0.18 (21%) in optB88-vdW and 0.27 (30%) in RPBE. These are too few for a pass.", "A lower arrangement may exist. A fragment that is no step's reactant has seldom had such a start.", "Of 161 random states and tops on covered faces, a search twice as long from another seed found one lower by over 0.1 eV for 29 (18%), by 1.12 eV at most, and only a higher one for 25. It found one for 1 of the 2 that had none.", "In 14 random cases with no spin in the narrower cells, VASP's r²SCAN+rVV10 gave the saddles' heights over their two ends within 0.008 eV of this program's on average (1.0% of their mean size), and 0.04 eV at worst."], "search": "The learned potential PET-MAD relaxed 66 starts, and then 32 changes to the lowest. Some were set aside, as it bonded to a spectator (6 starts); a spectator broke up (2 starts). Another learned potential relaxed the lowest again. DFT relaxed 4 of the proposed structures.", "reaction": "CH4(g) + H2O(g) → CH2OH* + 1.5 H2(g)", "its_energy_eV": {"covered": {"rev-vdW-DF2": 0.52, "r²SCAN+rVV10": 0.56, "optB88-vdW": 0.41, "RPBE": 1.28, "range": "0.87 eV, 126% of their mean size (0.15 eV without RPBE)", "signs": "agree"}, "clean": {"rev-vdW-DF2": 0.36, "r²SCAN+rVV10": 0.32, "optB88-vdW": 0.35, "RPBE": 1.15}}, "rise_from_the_clean_face_eV": {"rev-vdW-DF2": 0.16, "r²SCAN+rVV10": 0.24, "optB88-vdW": 0.07, "RPBE": 0.13, "range": "0.17 eV, 113% of their mean size (0.17 eV without RPBE)", "signs": "agree"}, "in_rev-vdW-DF2": {"bonded": "C to 1 Ru; O to 1 Ru", "bonded_on_the_clean_face": "C to 1 Ru; O to 1 Ru", "bonds_to_the_slab_Å": {"C1–Ru(s)": [2.09], "O4–Ru(s)": [2.21]}, "own_bonds_Å": {"C1–H2": 1.1, "C1–H3": 1.1, "C1–O4": 1.47, "O4–H5": 0.99}, "bader_charge_e": -0.24, "bader_charges_e": {"C1": 0.19, "H2": 0.02, "H3": 0.03, "O4": -1.03, "H5": 0.55}, "work_function_eV": {"the_layer_alone": 4.01, "with_it": 3.97}, "wavenumbers_cm-1": "94 147 169 312 466 553 632 823 1063 1110 1282 1374 2925 3002 3274", "to_the_nearest_spectators_Å": ["C1–H(l) 2.86", "H5–H(l) 3.36"], "structure_Å": "C1 0.00 0.00 1.58; H2 0.53 0.48 2.42; H3 -1.09 0.02 1.72; O4 0.45 -1.40 1.58; H5 -0.26 -1.94 1.15; Ru(s) 0.60 0.98 -0.17; Ru(s) 1.81 -1.36 -0.17; H(l) -0.96 2.56 2.40; H(l) -1.48 -4.80 2.43"}, "notes": ["Some of the clean face's values are from a cell of another width."], "run_times": ["a search for a fragment's layers with the learned potential PET-MAD (190 atoms): 2,740 s on 16 vCPUs (AMD EPYC).", "anneals by molecular dynamics, and relaxations with a learned potential, and not DFT (136 atoms): 121 s on one shared H100.", "relaxations with a learned potential, and not DFT, 2 runs (136 to 141 atoms): 1 to 2 s each on one shared H100.", "rev-vdW-DF2 relaxation of a slab in our DFT code, 8 runs (136 to 141 atoms): 348 to 714 s each on 16 vCPUs (AMD EPYC).", "rev-vdW-DF2 single point on a slab in our DFT code, with a search for lower electronic states, 3 runs (136 to 141 atoms): 202 to 995 s each on 16 vCPUs (AMD EPYC, Intel Xeon).", "a search for a fragment's poses with the learned potential PET-MAD (105 atoms): 247 s on 16 vCPUs (AMD EPYC).", "a search for a fragment's poses among spectators with the learned potential PET-MAD (141 atoms): 512 s on 16 vCPUs (AMD EPYC).", "r²SCAN+rVV10 single point on a slab in our DFT code, with a search for lower electronic states, 2 runs (136 to 141 atoms): 408 to 1,075 s each on 16 vCPUs (AMD EPYC, Intel Xeon).", "optB88-vdW single point on a slab in our DFT code, with a search for lower electronic states, 2 runs (136 to 141 atoms): 75 to 76 s each on 16 vCPUs (AMD EPYC).", "RPBE single point on a slab in our DFT code, with a search for lower electronic states, 2 runs (136 to 141 atoms): 72 to 82 s each on 16 vCPUs (AMD EPYC).", "rev-vdW-DF2 force constants of an adsorbate by finite differences in our DFT code (141 atoms): 1,143 s on 16 vCPUs (AMD EPYC)."]}